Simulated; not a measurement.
{"formula": "LiBi2MnO6", "space_group": "R3", "property": "altermagnetism and spin splitting", "method": {"name": "r²SCAN+U (U = 1.7 eV on Mn)", "program": "dft", "known_error": "Its classing of a given order agreed with a second analysis for all 137 antiferromagnets in our tests, so it is as sure as the calculated order and structure."}, "notes": ["These values belong to the calculated collinear order, which may well not be the real one, and another order would have others.", "The values leave out spin–orbit coupling.", "The remaining notes are on the crystal's structure and ground state.", "In our tests on oxides, the gap in r²SCAN with a U missed measured ones by 0.5 eV on average, and was about as often too wide as too narrow.", "r²SCAN+U can choose the wrong magnetic order, or give one to a crystal that really has none."], "caution": "The crystal's structure or ground state is in some doubt; see the notes after the results.", "structure": {"cell": {"a": 5.451, "c": 13.936}, "sites": [["Li", "3a", 0, 0, 0], ["Bi", "3a", 0, 0, 0.2236], ["Bi", "3a", 0, 0, 0.7352], ["Mn", "3a", 0, 0, 0.5188], ["O", "9b", 0.0357, 0.4193, 0.2728], ["O", "9b", 0.0944, 0.7551, 0.115]], "relaxed_in": "r²SCAN+U (U = 1.7 eV on Mn)", "starting_structure": "a calculated one from the Alexandria database"}, "values": {"is_altermagnet": false, "largest_spin_moment_within_a_sphere_μB": 2.53}, "ground_state": {"method": "r²SCAN+U", "program": "dft", "energy_above_hull_meV_per_atom": 63, "magnetic_order": "antiferromagnetic", "kind_of_order_is_decided_in_this_method": false}, "notes_on_the_results": {"notes": ["In the calculated order, spins are parallel out to 5.45 Å, and opposed in all of the Mn–Mn pairs at 5.61 Å and in all at 7.82 Å. The real crystal's pattern can be another.", "It isn't an altermagnet, since a translation takes one spin's atoms to the other's, which makes the two spins' bands the same at every k-point. None of the orders that were searched is one.", "The remaining notes are on the crystal's structure and ground state.", "The magnetic order is undecided, since the lowest states are too close to rank with confidence.", "The gap depends on the order: in r²SCAN+U and on the same k-points, another state, with a net moment of 2.0 μB per formula unit, has a gap that is 0.21 eV narrower."]}}